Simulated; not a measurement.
{"conductor": "Mo (bcc)", "boundary": "Σ41 (540)[001] symmetric tilt boundary", "disorientation_deg": 12.7, "series": ["The resistance of grain boundaries in Mo (bcc): symmetric tilt about [001]", "The resistance of the Σ41 (540)[001] symmetric tilt boundary in cubic conductors"], "method": "Landauer transmission at zero bias between two semi-infinite perfect crystals, from plane-wave PAW DFT in our DFT code, in r²SCAN, PBEsol and LAK (the meta-GGA of Lebeda, Aschebrock and Kümmel), all on one structure. The junction's potential comes from a slab of 235 atoms, with about 15 Å or more of each crystal, k-points that span 38 Å or more, a Gaussian smearing of 0.1 eV and no search for lower electronic states. Each crystal's potential comes from a bulk run of its own. The plane waves fade out smoothly around 450 eV in r²SCAN, 300 eV in PBEsol and 570 eV in LAK. The conductance per area, G, is averaged over the electrons' energies at 300 K, with the atoms at rest, and is summed over 530 inequivalent k-points in r²SCAN, which the program refined. With G₁ and G₂ the perfect crystals' ballistic conductances, the specific resistance is 1/G − (1/G₁ + 1/G₂)/2, a formula that takes the arriving electrons' directions to be randomised. 1 fΩ m² is 10⁻¹⁵ Ω m². In r²SCAN, PBEsol and LAK we left out the program's second self-consistent run, at 300 K and on refined k-points.", "structure_found_by": "The clean boundary is flat, ordered and at 0 K. 2,029 trials on interatomic potentials, ranked by the learned potential PET-MAD, proposed its forms. r²SCAN relaxed the best in a periodic bicrystal, whose boundaries are about 16 Å apart, and this is the lowest that ended soundly, or the simplest that ties with it. It was then set between two perfect crystals at r²SCAN's lattice, which were held at the offset of that bicrystal's grains, and r²SCAN relaxed the 28 Å between them again, in a slab with about 7 Å or more of each.", "tests": "On 15 ordered grain boundaries in 11 conductors, 25 Å of each crystal in the slab changed the resistance by at most 0.5%. Relaxing a region about 10 Å thicker around each of those boundaries changed its resistance by at most 2%. As a second code, SIESTA with TBtrans repeated 200 of our smaller ordered boundaries in PBEsol, on the same structures and by the same formula. Of those, 95 had a guest, and 183 were drawn at random. It gave no result on 2 more. Our DFT code's whole resistance differed from SIESTA's by a median 1.3%, and by at most 20%.", "lab_check": "This method missed its lab check. As a share of what measured polycrystals show for each boundary crossed, which is itself uncertain by up to twofold, the median resistance of clean coincidence boundaries was about 90% in Al, 20% in Cu and 20% in Ni. Against less certain measurements it was about 50% in Au and 80% in Mo. Aluminium's coherent twin resisted 9 times as much as in its one measurement, in each of two programs. Earlier studies by this method missed too, as real boundaries in bulk metals resisted more than the calculated ones.", "results": {"r²SCAN": {"specific_resistance_fOhm_m2": 0.514, "conductance_per_fOhm_m2": 0.7311, "perfect_crystal's_ballistic_conductance_per_fOhm_m2": 1.17, "percent_of_channels_reflected": 37.6, "program's_estimate_of_the_k_sum's_error_in_the_conductance_percent": 0.9}, "PBEsol": {"specific_resistance_fOhm_m2": 0.486, "conductance_per_fOhm_m2": 0.763, "perfect_crystal's_ballistic_conductance_per_fOhm_m2": 1.21, "percent_of_channels_reflected": 37.1, "program's_estimate_of_the_k_sum's_error_in_the_conductance_percent": 0.9}, "LAK": {"specific_resistance_fOhm_m2": 0.552, "conductance_per_fOhm_m2": 0.695, "perfect_crystal's_ballistic_conductance_per_fOhm_m2": 1.13, "percent_of_channels_reflected": 38.4, "program's_estimate_of_the_k_sum's_error_in_the_conductance_percent": 0.9}}, "range_across_methods_as_percent_of_their_mean": 12.7, "resistivity_that_one_such_boundary_across_a_line_every_10_nm_would_add_uOhm_cm": {"r²SCAN": 5.14, "PBEsol": 4.86, "LAK": 5.52}, "copper_calculated_likewise": {"boundary": "Σ5 (210)[001] symmetric tilt boundary", "specific_resistance_fOhm_m2": {"r²SCAN": 0.142, "PBEsol": 0.14, "LAK": 0.146}, "this_boundary's_over_that": {"r²SCAN": 3.6, "PBEsol": 3.5, "LAK": 3.8}}, "the_boundary": {"about": "In r²SCAN, for the clean boundary in the periodic bicrystal. A bond joins atoms within 3.8 Å. An atom is disturbed if its neighbours lie, as a root mean square, over a tenth of the shortest bond from their places in either grain.", "lattice_constants_A": [3.151, 3.151, 3.151], "energy_J_m2": 1.458, "excess_volume_A3_per_A2": 0.13, "repeat's_area_A2": 63.6, "the_boundary's_plane_is": "no mirror or glide plane", "disturbed_atoms_per_nm2": 26.7, "net_bonds_missing_per_nm2": 0.0, "shortest_distances_A": {"bicrystal": {"Mo–Mo": 2.44}, "bulk": {"Mo–Mo": 2.73}}}, "its_electrons": {"method": "r²SCAN", "percent_reflected_at_0.15_eV_below_the_Fermi_level_at_it_and_0.15_eV_above": [37, 38, 37], "least_and_most_Bader_charge_e": {"between_the_crystals": {"Mo": [-0.06, 0.08]}, "in_the_lower_crystal": {"Mo": 0.01}}}, "structure": {"repeat_in_the_plane_A": [[3.1508, 0.0, 0.0], [0.0, 20.1748, 0.0]], "lower_crystal": {"fills_the_heights_below_A": 1.909, "vectors_A": [[3.1508, 0.0, 0.0], [0.0, 20.1748, 0.0], [-1.5754, 2.2143, 0.246]], "atoms_A": [["Mo", 0.348, 0.0, 7.937]]}, "atoms_between_A": [["Mo", 0.346, 7.379, 2.032], ["Mo", 1.918, 9.591, 2.278], ["Mo", 0.341, 11.806, 2.526], ["Mo", 1.918, 14.021, 2.769], ["Mo", 0.349, 16.238, 3.017], ["Mo", 1.929, 18.456, 3.261], ["Mo", 0.358, 0.497, 3.512], ["Mo", 1.932, 2.712, 3.755], ["Mo", 0.353, 4.925, 4.009], ["Mo", 1.919, 7.131, 4.247], ["Mo", 0.337, 9.341, 4.495], ["Mo", 1.909, 11.553, 4.735], ["Mo", 0.336, 13.771, 4.98], ["Mo", 1.92, 15.994, 5.224], ["Mo", 0.361, 18.213, 5.475], ["Mo", 1.945, 0.255, 5.721], ["Mo", 0.37, 2.47, 5.975], ["Mo", 1.935, 4.683, 6.224], ["Mo", 0.342, 6.89, 6.478], ["Mo", 1.901, 9.089, 6.711], ["Mo", 0.316, 11.297, 6.948], ["Mo", 1.896, 13.52, 7.182], ["Mo", 0.342, 15.751, 7.429], ["Mo", 1.945, 17.972, 7.683], ["Mo", 0.394, 0.008, 7.935], ["Mo", 1.971, 2.224, 8.185], ["Mo", 0.377, 4.449, 8.446], ["Mo", 1.916, 6.651, 8.709], ["Mo", 0.305, 8.835, 8.949], ["Mo", 1.861, 11.032, 9.158], ["Mo", 0.29, 13.265, 9.376], ["Mo", 1.902, 15.516, 9.615], ["Mo", 0.386, 17.736, 9.905], ["Mo", 2.007, 19.923, 10.152], ["Mo", 0.445, 1.963, 10.387], ["Mo", 1.981, 4.209, 10.641], ["Mo", 0.325, 6.423, 10.967], ["Mo", 1.844, 8.583, 11.21], ["Mo", 0.228, 10.766, 11.388], ["Mo", 1.804, 12.999, 11.544], ["Mo", 0.294, 15.282, 11.764], ["Mo", 2.009, 17.509, 12.153], ["Mo", 0.507, 19.669, 12.41], ["Mo", 2.116, 1.688, 12.572], ["Mo", 0.486, 3.961, 12.77], ["Mo", 1.849, 6.21, 13.281], ["Mo", 0.177, 8.341, 13.529], ["Mo", 1.711, 10.552, 13.631], ["Mo", 0.13, 12.769, 13.705], ["Mo", 1.775, 15.027, 13.825], ["Mo", 0.58, 17.332, 14.529], ["Mo", 2.249, 19.468, 14.713], ["Mo", 0.691, 1.503, 14.773], ["Mo", 2.215, 3.746, 14.832], ["Mo", 0.0, 6.083, 15.875], ["Mo", 1.575, 12.683, 15.875], ["Mo", 0.0, 14.934, 15.875], ["Mo", 1.575, 8.253, 15.875], ["Mo", 0.0, 10.461, 15.875], ["Mo", 0.936, 3.746, 16.917], ["Mo", 2.46, 1.503, 16.976], ["Mo", 0.902, 19.468, 17.036], ["Mo", 2.571, 17.332, 17.221], ["Mo", 1.376, 15.027, 17.924], ["Mo", 3.021, 12.769, 18.044], ["Mo", 1.44, 10.552, 18.118], ["Mo", 2.974, 8.341, 18.221], ["Mo", 1.302, 6.21, 18.469], ["Mo", 2.665, 3.961, 18.98], ["Mo", 1.035, 1.688, 19.178], ["Mo", 2.644, 19.669, 19.339], ["Mo", 1.141, 17.509, 19.596], ["Mo", 2.857, 15.282, 19.985], ["Mo", 1.346, 12.999, 20.206], ["Mo", 2.923, 10.766, 20.362], ["Mo", 1.306, 8.583, 20.54], ["Mo", 2.825, 6.423, 20.782], ["Mo", 1.17, 4.209, 21.108], ["Mo", 2.706, 1.963, 21.362], ["Mo", 1.144, 19.923, 21.597], ["Mo", 2.764, 17.736, 21.844], ["Mo", 1.249, 15.516, 22.134], ["Mo", 2.861, 13.265, 22.373], ["Mo", 1.29, 11.032, 22.591], ["Mo", 2.845, 8.835, 22.8], ["Mo", 1.235, 6.651, 23.04], ["Mo", 2.774, 4.449, 23.303], ["Mo", 1.179, 2.224, 23.564], ["Mo", 2.757, 0.008, 23.814], ["Mo", 1.206, 17.972, 24.066], ["Mo", 2.809, 15.751, 24.32], ["Mo", 1.255, 13.52, 24.567], ["Mo", 2.835, 11.297, 24.801], ["Mo", 1.25, 9.089, 25.038], ["Mo", 2.809, 6.89, 25.271], ["Mo", 1.216, 4.683, 25.525], ["Mo", 2.78, 2.47, 25.774], ["Mo", 1.206, 0.255, 26.029], ["Mo", 2.79, 18.213, 26.274], ["Mo", 1.23, 15.994, 26.525], ["Mo", 2.814, 13.771, 26.769], ["Mo", 1.242, 11.553, 27.014], ["Mo", 2.814, 9.341, 27.254], ["Mo", 1.231, 7.131, 27.502], ["Mo", 2.798, 4.925, 27.74], ["Mo", 1.218, 2.712, 27.994], ["Mo", 2.792, 0.497, 28.237], ["Mo", 1.222, 18.456, 28.488], ["Mo", 2.802, 16.238, 28.733], ["Mo", 1.233, 14.021, 28.98], ["Mo", 2.809, 11.806, 29.223], ["Mo", 1.233, 9.591, 29.472], ["Mo", 2.805, 7.379, 29.718]], "upper_crystal": {"fills_the_heights_above_A": 29.84, "vectors_A": [[-3.1508, 0.0, 0.0], [0.0, -20.1748, 0.0], [1.5754, -2.2143, 0.246]], "atoms_A": [["Mo", 2.803, 0.0, 23.812]]}}, "run_times": ["r²SCAN relaxation between two leads, in our DFT code (169 atoms): 387 s on 32 vCPUs (AMD EPYC).", "r²SCAN transmission in our DFT code (235 atoms): 423 s on one H100.", "PBEsol transmission in our DFT code (235 atoms): 427 s on one H100.", "LAK transmission in our DFT code (235 atoms): 578 s on one H100."]}